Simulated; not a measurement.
{"material": "Yb₃Si₅ on diamond(110)", "family": "contacts to diamond", "design": {"semiconductor": "diamond", "face": "(110)", "contact": "Yb3Si5", "termination": null}, "name": "Yb₃Si₅ on diamond(110)", "semiconductor": "diamond", "semiconductor_face": "(110)", "contact": "Yb3Si5", "contact_structure": "AlB₂ type with ordered vacancies", "contact_space_group": "P-62m", "spin": "none, so any magnetic order is left out", "terminating_element": null, "segregated_element": null, "method": "Periodic cells of alternating semiconductor and contact, each with two interfaces and its own orientation of the contact, which takes the strain. The learned potential PET-MAD chose each cell's endings and arrangement. Our DFT code then relaxed all but the semiconductor's middle in r²SCAN (PAW, 480 eV). A barrier joins r²SCAN's Fermi level to the bulk's HSE06 band edges through the electrostatic potential in that middle, with spin–orbit coupling in the valence edge. It and the interface energy are means of the cell's two interfaces. The interface energy is against the bulk semiconductor and the strained contact, whose strain energy is r²SCAN's, at the chemical potentials given, which are in the middle of any range that is left free, and against the pure element for any added atoms. What any stress in that crystal adds to their difference is taken out. The comparison with measurements doesn't test that strain energy. The interface energy with no reservoir has each cell at the potentials that favour it least, of those that the two crystals allow. A relaxation has settled once its forces are under 0.12 eV/Å and the next step promises under 0.03 eV, or once they are under 0.35 eV/Å and two steps have gained under 0.03 eV.", "check_against_measurements": {"summary": "This method failed its comparison with measurements on such contacts. Against published hole barriers of 38 contacts on bare or terminated diamond, it was 0.62 eV off (root mean square), and 0.31 eV too high on average. The difference between two contacts or terminations was 0.66 eV off, which ties with the 0.67 eV of predicting none. Compounds and interface energies are unchecked. That comparison came before terminated faces were made to keep their order, and a rerun of most of those cases was no better. The calculated gap is 5.30 eV, against a measured 5.47 (as quoted by Baumann and Nemanich, Journal of Applied Physics 83, 2072, 1998). So these values are this method's, and aren't known to be a real contact's.", "properties": {}}, "notes": ["every interface is clean and at 0 K; the search lets the outer 3 to 4 Å of each crystal mix, which for a reactive metal can take up most or all of the contact, as that may be only 11 Å thick", "the search is short and can miss the lowest arrangement, and the barriers have no image lowering or band bending", "the k-mesh is shifted to leave out the zone's centre, so states at a band's very edge aren't sampled; a negative barrier means that the Fermi level lies in the band, and its size is rough", "VASP supplied the band edges' small steps from the k-mesh to the true extrema, and the spin–orbit shift"], "electron_barrier_eV": 4.2, "hole_barrier_eV": 1.1, "hse06_band_gap_eV": 5.3, "interface_energy_J_per_m2": 3.41, "interface_energy_with_no_reservoir_J_per_m2": 3.48, "values_are": "means over the cells", "cells_without_a_result": 0, "barrier_standard_error_eV": 0.1, "barrier_standard_error_is": "from the 0.14 eV by which such a contact's cells usually scatter", "chemical_potentials_against_the_elements_eV": {"C": 0.0, "Yb": -0.79, "Si": -0.47}, "cells": [{"contact_face": "(11-20)", "contact_strains_percent": [6.9, 5.9], "area_angstrom2": 53.8, "formula": "C168Si21Yb12", "electron_barrier_eV": 4.17, "hole_barrier_eV": 1.13, "interface_energy_J_per_m2": 3.24, "k_mesh": [6, 2, 1], "largest_force_eV_per_angstrom": 0.316, "relaxation_settled": true, "thickest_mixed_layer_angstrom": 0.0, "contact_atoms": 33, "contact_atoms_over_3.6_angstrom_from_the_semiconductors": 18, "structure_from_the_learned_potential": {"lattice_angstrom": [[2.518, 3.561, 0.0], [-10.071, 7.121, 0.0], [-2.755, -0.391, 31.24]], "species": ["Si", "Si", "Si", "Si", "Yb", "Yb", "Yb", "Si", "Si", "Si", "C", "C", "C", "C", "C", "C", "C", "C", "C", "C", "C", "C", "C", "C", "C", "C", "C", "C", "C", "C", "C", "C", "C", "C", "C", "C", "C", "C", "C", "C", "C", "C", "C", "C", "C", "C", "C", "C", "C", "C", "C", "C", "C", "C", "C", "C", "C", "C", "C", "C", "C", "C", "C", "C", "C", "C", "C", "C", "C", "C", "C", "C", "C", "C", "C", "C", "C", "C", "C", "C", "C", "C", "C", "C", "C", "C", "C", "C", "C", "C", "C", "C", "C", "C", "C", "C", "C", "C", "C", "C", "C", "C", "C", "C", "C", "C", "C", "C", "C", "C", "C", "C", "C", "C", "C", "C", "C", "C", "C", "C", "C", "C", "C", "C", "C", "C", "C", "C", "C", "C", "C", "C", "C", "C", "C", "C", "C", "C", "C", "C", "C", "C", "C", "C", "C", "C", "C", "C", "C", "C", "C", "C", "C", "C", "C", "C", "C", "C", "C", "C", "C", "C", "C", "C", "C", "C", "C", "C", "C", "C", "C", "C", "C", "C", "C", "C", "C", "C", "Si", "Si", "Si", "Yb", "Yb", "Yb", "Si", "Si", "Si", "Si", "Si", "Yb", "Yb", "Yb", "Si", "Si", "Si", "Si", "Si", "Yb", "Yb", "Yb", "Si"], "cartesian_positions_angstrom": [[-5.853, 7.173, -12.603], [-1.052, 3.279, -11.652], [-4.212, 5.701, -11.624], [-7.755, 8.182, -11.569], [1.87, 3.98, -10.961], [-1.346, 6.207, -10.488], [-7.184, 5.419, -10.348], [-1.152, 2.698, -9.348], [-4.043, 5.96, -9.336], [-7.552, 8.884, -9.323], [-1.238, 0.904, -8.262], [-10.059, 7.116, -8.259], [-3.812, 4.389, -8.256], [-2.459, 3.616, -8.212], [-2.602, 7.114, -8.194], [-8.76, 7.935, -8.193], [-5.003, 7.165, -8.192], [-0.02, 3.642, -8.193], [-6.339, 7.926, -8.189], [-1.251, 4.543, -8.179], [-7.55, 7.026, -8.147], [-6.292, 4.474, -8.129], [-7.542, 9.774, -6.938], [-1.252, 5.38, -6.942], [-2.509, 2.693, -6.936], [0.011, 2.676, -6.932], [-1.251, 1.787, -6.939], [1.261, 1.778, -6.933], [-2.523, 6.222, -6.925], [-6.282, 8.876, -6.915], [-7.548, 6.194, -6.91], [-3.784, 5.325, -6.916], [-6.285, 5.347, -6.912], [-5.038, 6.23, -6.895], [1.263, 4.44, -5.681], [-1.26, 4.467, -5.668], [-7.548, 10.675, -5.682], [-8.814, 8.008, -5.667], [-0.005, 3.565, -5.673], [-2.511, 3.567, -5.67], [-3.779, 4.444, -5.667], [-6.301, 7.996, -5.658], [-7.56, 7.108, -5.653], [-2.524, 7.116, -5.658], [-5.024, 7.13, -5.653], [-3.765, 8.022, -5.645], [-1.258, 1.776, -4.418], [-8.816, 8.903, -4.408], [-1.252, 5.343, -4.408], [-6.301, 8.898, -4.403], [-2.51, 2.672, -4.407], [-0.004, 2.672, -4.408], [-3.779, 5.342, -4.403], [-6.297, 5.344, -4.393], [-7.557, 9.79, -4.409], [-2.516, 6.225, -4.404], [-5.037, 6.231, -4.403], [-7.561, 6.227, -4.398], [-7.553, 7.121, -3.147], [-6.294, 8.011, -3.147], [-2.518, 7.121, -3.147], [-3.777, 4.451, -3.147], [-5.036, 7.121, -3.147], [-3.777, 8.011, -3.147], [-2.518, 3.561, -3.147], [-1.259, 4.451, -3.147], [-7.553, 10.682, -3.147], [-8.812, 8.011, -3.147], [0.0, 3.561, -3.147], [-1.259, 0.89, -3.147], [-6.294, 8.902, -1.888], [-7.553, 6.231, -1.888], [-3.777, 5.341, -1.888], [-2.518, 6.231, -1.888], [-6.294, 5.341, -1.888], [-5.036, 6.231, -1.888], [-1.259, 5.341, -1.888], [-2.518, 2.67, -1.888], [-8.812, 8.902, -1.888], [-7.553, 9.792, -1.888], [-1.259, 1.78, -1.888], [0.0, 2.67, -1.888], [-7.553, 7.121, -0.629], [-6.294, 8.011, -0.629], [-2.518, 7.121, -0.629], [-3.777, 4.451, -0.629], [-5.036, 7.121, -0.629], [-3.777, 8.011, -0.629], [-2.518, 3.561, -0.629], [-1.259, 4.451, -0.629], [-7.553, 10.682, -0.629], [-8.812, 8.011, -0.629], [0.0, 3.561, -0.629], [1.259, 4.451, -0.629], [-6.294, 8.902, 0.629], [-7.553, 6.231, 0.629], [-3.777, 5.341, 0.629], [-2.518, 6.231, 0.629], [-6.294, 5.341, 0.629], [-5.036, 6.231, 0.629], [-1.259, 5.341, 0.629], [-2.518, 2.67, 0.629], [-8.812, 8.902, 0.629], [-7.553, 9.792, 0.629], [-1.259, 1.78, 0.629], [0.0, 2.67, 0.629], [-7.553, 7.121, 1.888], [-6.294, 8.011, 1.888], [-2.518, 7.121, 1.888], [-3.777, 4.451, 1.888], [-5.036, 7.121, 1.888], [-3.777, 8.011, 1.888], [-2.518, 3.561, 1.888], [-1.259, 4.451, 1.888], [-7.553, 10.682, 1.888], [-8.812, 8.011, 1.888], [0.0, 3.561, 1.888], [1.259, 4.451, 1.888], [-6.294, 8.902, 3.147], [-7.553, 6.231, 3.147], [-3.777, 5.341, 3.147], [-2.518, 6.231, 3.147], [-6.294, 5.341, 3.147], [-5.036, 6.231, 3.147], [-1.259, 5.341, 3.147], [-2.518, 2.67, 3.147], [-8.812, 8.902, 3.147], [-7.553, 9.792, 3.147], [-1.259, 1.78, 3.147], [0.0, 2.67, 3.147], [-5.033, 7.121, 4.397], [-3.782, 4.441, 4.396], [-5.04, 3.552, 4.407], [-3.775, 8.011, 4.403], [-2.513, 3.565, 4.402], [-0.007, 0.002, 4.406], [-8.814, 8.004, 4.41], [-1.25, 4.452, 4.406], [-6.294, 8.007, 4.4], [0.008, 3.56, 4.413], [1.258, 4.461, 4.412], [-7.553, 7.117, 4.408], [-5.026, 6.239, 5.65], [-3.784, 5.334, 5.648], [-2.513, 2.691, 5.664], [-2.522, 6.219, 5.667], [-6.308, 8.885, 5.66], [-1.248, 5.35, 5.666], [-7.565, 6.211, 5.664], [-6.286, 5.348, 5.658], [-7.552, 9.798, 5.674], [-1.254, 1.794, 5.675], [1.265, 1.785, 5.67], [0.009, 2.676, 5.685], [-2.524, 7.106, 6.911], [-3.78, 8.012, 6.908], [-3.787, 4.456, 6.914], [-6.295, 7.973, 6.92], [-1.258, 4.476, 6.93], [-5.03, 7.131, 6.916], [-7.55, 7.098, 6.918], [-1.247, 0.904, 6.932], [-8.805, 8.007, 6.93], [-2.521, 3.611, 6.931], [-7.553, 10.688, 6.943], [0.007, 3.58, 6.941], [-5.028, 6.265, 8.137], [-6.299, 8.824, 8.148], [-2.514, 2.78, 8.168], [-1.291, 1.873, 8.19], [-1.207, 5.417, 8.187], [-3.852, 5.345, 8.189], [-7.599, 6.151, 8.202], [-7.508, 9.73, 8.21], [-6.246, 5.386, 8.203], [-2.548, 6.192, 8.247], [-8.804, 8.887, 8.258], [0.015, 2.678, 8.253], [0.067, 4.49, 9.33], [-5.167, 4.221, 9.321], [-8.811, 7.136, 9.35], [-5.783, 7.344, 10.39], [-2.543, 4.679, 10.512], [1.046, 2.402, 10.892], [-1.963, 1.848, 11.566], [-5.447, 4.293, 11.606], [-8.599, 6.641, 11.642], [-3.791, 2.881, 12.682], [-0.306, 0.644, 12.877], [-4.15, 5.981, 13.874], [-7.425, 8.358, 13.976], [-0.778, 3.602, 14.039], [-7.047, 5.408, 14.928], [-0.358, 0.674, 15.228], [-3.712, 2.995, 15.041], [-5.412, 4.212, 16.215], [-8.668, 6.529, 16.264], [0.972, 2.41, 17.36], [-2.542, 4.807, 17.277], [-5.724, 7.152, 17.382], [-2.046, 1.79, 18.181]]}, "structure_relaxed_in_r2scan": {"lattice_angstrom": [[2.518, 3.561, 0.0], [-10.071, 7.121, 0.0], [-2.695, -0.387, 30.729]], "species": ["Si", "Si", "Si", "Si", "Yb", "Yb", "Yb", "Si", "Si", "Si", "C", "C", "C", "C", "C", "C", "C", "C", "C", "C", "C", "C", "C", "C", "C", "C", "C", "C", "C", "C", "C", "C", "C", "C", "C", "C", "C", "C", "C", "C", "C", "C", "C", "C", "C", "C", "C", "C", "C", "C", "C", "C", "C", "C", "C", "C", "C", "C", "C", "C", "C", "C", "C", "C", "C", "C", "C", "C", "C", "C", "C", "C", "C", "C", "C", "C", "C", "C", "C", "C", "C", "C", "C", "C", "C", "C", "C", "C", "C", "C", "C", "C", "C", "C", "C", "C", "C", "C", "C", "C", "C", "C", "C", "C", "C", "C", "C", "C", "C", "C", "C", "C", "C", "C", "C", "C", "C", "C", "C", "C", "C", "C", "C", "C", "C", "C", "C", "C", "C", "C", "C", "C", "C", "C", "C", "C", "C", "C", "C", "C", "C", "C", "C", "C", "C", "C", "C", "C", "C", "C", "C", "C", "C", "C", "C", "C", "C", "C", "C", "C", "C", "C", "C", "C", "C", "C", "C", "C", "C", "C", "C", "C", "C", "C", "C", "C", "C", "C", "Si", "Si", "Si", "Yb", "Yb", "Yb", "Si", "Si", "Si", "Si", "Si", "Yb", "Yb", "Yb", "Si", "Si", "Si", "Si", "Si", "Yb", "Yb", "Yb", "Si"], "cartesian_positions_angstrom": [[-5.877, 7.129, -12.448], [-1.08, 3.314, -11.627], [-4.192, 5.619, -11.642], [-7.813, 8.202, -11.548], [1.818, 3.989, -10.867], [-1.357, 6.256, -10.302], [-7.217, 5.419, -10.229], [-1.155, 2.727, -9.362], [-4.066, 5.944, -9.368], [-7.578, 8.879, -9.329], [-1.244, 0.895, -8.261], [-10.062, 7.133, -8.261], [-3.809, 4.392, -8.243], [-2.473, 3.612, -8.199], [-2.595, 7.117, -8.182], [-8.764, 7.95, -8.188], [-4.998, 7.174, -8.191], [-0.024, 3.637, -8.189], [-6.325, 7.946, -8.186], [-1.26, 4.551, -8.175], [-7.545, 7.032, -8.155], [-6.287, 4.482, -8.136], [-7.553, 9.778, -6.947], [-1.255, 5.388, -6.931], [-2.509, 2.696, -6.934], [0.006, 2.686, -6.937], [-1.251, 1.789, -6.944], [1.251, 1.776, -6.934], [-2.528, 6.222, -6.922], [-6.289, 8.88, -6.92], [-7.552, 6.192, -6.914], [-3.787, 5.326, -6.915], [-6.29, 5.351, -6.908], [-5.039, 6.229, -6.911], [1.263, 4.446, -5.679], [-1.255, 4.462, -5.672], [-7.551, 10.68, -5.683], [-8.813, 8.008, -5.671], [0.002, 3.565, -5.673], [-2.51, 3.566, -5.664], [-3.779, 4.439, -5.668], [-6.305, 7.994, -5.664], [-7.563, 7.105, -5.654], [-2.524, 7.116, -5.657], [-5.033, 7.123, -5.661], [-3.772, 8.009, -5.648], [-1.255, 1.783, -4.414], [-8.812, 8.901, -4.41], [-1.258, 5.34, -4.41], [-6.3, 8.897, -4.408], [-2.516, 2.669, -4.405], [0.003, 2.673, -4.409], [-3.78, 5.337, -4.406], [-6.292, 5.341, -4.398], [-7.555, 9.79, -4.412], [-2.52, 6.224, -4.402], [-5.035, 6.231, -4.401], [-7.557, 6.222, -4.398], [-7.553, 7.121, -3.147], [-6.294, 8.011, -3.147], [-2.518, 7.121, -3.147], [-3.777, 4.451, -3.147], [-5.036, 7.121, -3.147], [-3.777, 8.011, -3.147], [-2.518, 3.561, -3.147], [-1.259, 4.451, -3.147], [-7.553, 10.682, -3.147], [-8.812, 8.011, -3.147], [0.0, 3.561, -3.147], [-1.259, 0.89, -3.147], [-6.294, 8.902, -1.888], [-7.553, 6.231, -1.888], [-3.777, 5.341, -1.888], [-2.518, 6.231, -1.888], [-6.294, 5.341, -1.888], [-5.036, 6.231, -1.888], [-1.259, 5.341, -1.888], [-2.518, 2.67, -1.888], [-8.812, 8.902, -1.888], [-7.553, 9.792, -1.888], [-1.259, 1.78, -1.888], [0.0, 2.67, -1.888], [-7.553, 7.121, -0.629], [-6.294, 8.011, -0.629], [-2.518, 7.121, -0.629], [-3.777, 4.451, -0.629], [-5.036, 7.121, -0.629], [-3.777, 8.011, -0.629], [-2.518, 3.561, -0.629], [-1.259, 4.451, -0.629], [-7.553, 10.682, -0.629], [-8.812, 8.011, -0.629], [0.0, 3.561, -0.629], [1.259, 4.451, -0.629], [-6.294, 8.902, 0.629], [-7.553, 6.231, 0.629], [-3.777, 5.341, 0.629], [-2.518, 6.231, 0.629], [-6.294, 5.341, 0.629], [-5.036, 6.231, 0.629], [-1.259, 5.341, 0.629], [-2.518, 2.67, 0.629], [-8.812, 8.902, 0.629], [-7.553, 9.792, 0.629], [-1.259, 1.78, 0.629], [0.0, 2.67, 0.629], [-7.553, 7.121, 1.888], [-6.294, 8.011, 1.888], [-2.518, 7.121, 1.888], [-3.777, 4.451, 1.888], [-5.036, 7.121, 1.888], [-3.777, 8.011, 1.888], [-2.518, 3.561, 1.888], [-1.259, 4.451, 1.888], [-7.553, 10.682, 1.888], [-8.812, 8.011, 1.888], [0.0, 3.561, 1.888], [1.259, 4.451, 1.888], [-6.294, 8.902, 3.147], [-7.553, 6.231, 3.147], [-3.777, 5.341, 3.147], [-2.518, 6.231, 3.147], [-6.294, 5.341, 3.147], [-5.036, 6.231, 3.147], [-1.259, 5.341, 3.147], [-2.518, 2.67, 3.147], [-8.812, 8.902, 3.147], [-7.553, 9.792, 3.147], [-1.259, 1.78, 3.147], [0.0, 2.67, 3.147], [-5.036, 7.122, 4.399], [-3.774, 4.448, 4.4], [-5.034, 3.562, 4.403], [-3.777, 8.009, 4.399], [-2.514, 3.562, 4.408], [-0.002, -0.002, 4.412], [-8.813, 8.007, 4.411], [-1.255, 4.451, 4.405], [-6.297, 8.008, 4.402], [0.002, 3.562, 4.411], [1.26, 4.451, 4.407], [-7.555, 7.117, 4.406], [-5.032, 6.233, 5.65], [-3.784, 5.34, 5.655], [-2.511, 2.681, 5.667], [-2.519, 6.222, 5.659], [-6.301, 8.889, 5.661], [-1.249, 5.35, 5.662], [-7.558, 6.215, 5.664], [-6.289, 5.34, 5.66], [-7.554, 9.785, 5.677], [-1.256, 1.783, 5.669], [1.26, 1.778, 5.678], [0.003, 2.666, 5.676], [-2.524, 7.107, 6.909], [-3.78, 8.007, 6.91], [-3.786, 4.45, 6.915], [-6.298, 7.974, 6.917], [-1.251, 4.47, 6.924], [-5.035, 7.134, 6.911], [-7.552, 7.095, 6.923], [-1.25, 0.9, 6.932], [-8.808, 8.001, 6.943], [-2.516, 3.612, 6.93], [-7.555, 10.678, 6.941], [0.01, 3.565, 6.94], [-5.033, 6.269, 8.14], [-6.285, 8.81, 8.163], [-2.516, 2.751, 8.15], [-1.293, 1.851, 8.179], [-1.216, 5.395, 8.181], [-3.845, 5.352, 8.18], [-7.585, 6.163, 8.198], [-7.508, 9.727, 8.203], [-6.252, 5.381, 8.197], [-2.54, 6.183, 8.229], [-8.804, 8.895, 8.247], [0.01, 2.658, 8.252], [0.074, 4.48, 9.337], [-5.179, 4.215, 9.342], [-8.803, 7.117, 9.362], [-5.813, 7.317, 10.253], [-2.563, 4.758, 10.399], [1.198, 2.427, 10.72], [-1.9, 1.911, 11.468], [-5.474, 4.275, 11.607], [-8.542, 6.65, 11.626], [-3.744, 2.919, 12.581], [-0.273, 0.71, 12.751], [-4.04, 5.908, 13.795], [-7.513, 8.469, 13.827], [-0.733, 3.654, 13.797], [-7.044, 5.416, 14.59], [-0.475, 0.79, 15.1], [-3.652, 2.97, 14.925], [-5.425, 4.253, 16.003], [-8.686, 6.576, 15.925], [1.082, 2.365, 17.105], [-2.556, 4.826, 16.984], [-5.827, 7.24, 16.927], [-2.033, 1.799, 17.718]]}}, {"contact_face": "(10-11)", "contact_strains_percent": [6.9, 6.6], "area_angstrom2": 53.8, "formula": "C192Si21Yb12", "electron_barrier_eV": 4.23, "hole_barrier_eV": 1.07, "interface_energy_J_per_m2": 3.58, "k_mesh": [4, 4, 1], "largest_force_eV_per_angstrom": 0.234, "relaxation_settled": true, "thickest_mixed_layer_angstrom": 0.0, "contact_atoms": 33, "contact_atoms_over_3.6_angstrom_from_the_semiconductors": 22, "structure_from_the_learned_potential": {"lattice_angstrom": [[0.0, 7.121, 0.0], [-7.553, -3.561, 0.0], [0.498, 3.212, 35.028]], "species": ["Si", "Yb", "Si", "Si", "Yb", "Yb", "Si", "Si", "Si", "C", "C", "C", "C", "C", "C", "C", "C", "C", "C", "C", "C", "C", "C", "C", "C", "C", "C", "C", "C", "C", "C", "C", "C", "C", "C", "C", "C", "C", "C", "C", "C", "C", "C", "C", "C", "C", "C", "C", "C", "C", "C", "C", "C", "C", "C", "C", "C", "C", "C", "C", "C", "C", "C", "C", "C", "C", "C", "C", "C", "C", "C", "C", "C", "C", "C", "C", "C", "C", "C", "C", "C", "C", "C", "C", "C", "C", "C", "C", "C", "C", "C", "C", "C", "C", "C", "C", "C", "C", "C", "C", "C", "C", "C", "C", "C", "C", "C", "C", "C", "C", "C", "C", "C", "C", "C", "C", "C", "C", "C", "C", "C", "C", "C", "C", "C", "C", "C", "C", "C", "C", "C", "C", "C", "C", "C", "C", "C", "C", "C", "C", "C", "C", "C", "C", "C", "C", "C", "C", "C", "C", "C", "C", "C", "C", "C", "C", "C", "C", "C", "C", "C", "C", "C", "C", "C", "C", "C", "C", "C", "C", "C", "C", "C", "C", "C", "C", "C", "C", "C", "C", "C", "C", "C", "C", "C", "C", "C", "C", "C", "C", "C", "C", "C", "C", "C", "C", "C", "C", "C", "C", "C", "Si", "Si", "Si", "Yb", "Yb", "Si", "Yb", "Si", "Si", "Yb", "Si", "Si", "Yb", "Si", "Yb", "Si", "Si", "Yb", "Si", "Si", "Yb", "Si", "Yb", "Si"], "cartesian_positions_angstrom": [[-6.52, 1.055, -14.265], [-1.956, 3.313, -13.554], [-4.85, 2.275, -13.153], [-4.785, 4.648, -12.913], [-0.176, 6.89, -12.158], [-5.957, 0.115, -11.44], [-2.621, 0.658, -10.688], [-1.326, 3.789, -10.66], [-4.98, 4.286, -10.585], [-5.028, 2.658, -9.514], [-0.066, 2.599, -9.516], [-6.252, -1.746, -9.49], [-6.302, 1.834, -9.477], [-3.71, 1.828, -9.487], [-7.548, 2.608, -9.471], [-2.542, -0.919, -9.477], [-1.255, 5.335, -9.463], [-3.831, -1.763, -9.433], [-1.315, 1.72, -9.411], [-2.465, 2.714, -9.395], [-5.03, -0.866, -9.38], [-6.296, 0.884, -8.229], [-0.008, -0.005, -8.233], [-6.308, -2.681, -8.211], [-0.012, 3.547, -8.214], [-5.033, 0.034, -8.193], [-3.763, 0.908, -8.19], [-5.029, 3.559, -8.174], [-1.273, 0.849, -8.181], [-1.261, 4.449, -8.162], [-3.777, 4.448, -8.164], [-2.534, -0.027, -8.175], [-2.51, 3.585, -8.154], [-6.309, 1.78, -6.939], [-6.303, -1.78, -6.942], [-7.558, -0.895, -6.942], [-0.002, 6.233, -6.935], [-5.044, 2.661, -6.931], [-3.775, 1.786, -6.927], [-5.039, -0.882, -6.918], [-1.256, 5.344, -6.926], [-1.263, 1.771, -6.925], [-2.528, -0.9, -6.915], [-2.519, 2.67, -6.917], [-3.787, -1.78, -6.915], [-7.558, -3.556, -5.672], [-6.299, 0.889, -5.67], [-0.003, 3.56, -5.67], [-6.299, -2.672, -5.671], [-5.042, 3.561, -5.665], [-3.783, 0.891, -5.664], [-5.042, 0.004, -5.663], [-2.526, 0.001, -5.659], [-1.266, 0.889, -5.662], [-2.519, 3.558, -5.661], [-1.262, 4.45, -5.665], [-3.78, 4.448, -5.658], [-0.001, 6.234, -4.407], [-5.04, -0.889, -4.404], [-0.002, 2.667, -4.406], [-2.514, -0.889, -4.401], [-5.038, 2.671, -4.405], [-6.297, 1.783, -4.404], [-2.522, 2.672, -4.403], [-3.781, 1.779, -4.402], [-1.262, 1.78, -4.402], [-3.776, -1.779, -4.401], [-6.296, -1.783, -4.406], [-1.257, 5.336, -4.405], [0.0, 0.0, -3.147], [-1.259, 4.451, -3.147], [0.0, 3.561, -3.147], [-1.259, 0.89, -3.147], [-5.036, 3.561, -3.147], [-6.294, 0.89, -3.147], [-5.036, 0.0, -3.147], [-6.294, -2.67, -3.147], [-2.518, 3.561, -3.147], [-3.777, 0.89, -3.147], [-2.518, 0.0, -3.147], [-3.777, 4.451, -3.147], [-6.294, -1.78, -1.888], [0.0, 6.231, -1.888], [-6.294, 1.78, -1.888], [0.0, 2.67, -1.888], [-3.777, -1.78, -1.888], [-5.036, 2.67, -1.888], [-3.777, 1.78, -1.888], [-5.036, -0.89, -1.888], [-1.259, 5.341, -1.888], [-2.518, 2.67, -1.888], [-1.259, 1.78, -1.888], [-2.518, -0.89, -1.888], [-5.036, 0.0, -0.629], [-6.294, -2.67, -0.629], [-5.036, 3.561, -0.629], [-6.294, 0.89, -0.629], [-2.518, 0.0, -0.629], [-3.777, 4.451, -0.629], [-2.518, 3.561, -0.629], [-3.777, 0.89, -0.629], [0.0, 0.0, -0.629], [-1.259, 4.451, -0.629], [0.0, 3.561, -0.629], [-1.259, 0.89, -0.629], [-3.777, 1.78, 0.629], [-5.036, -0.89, 0.629], [-3.777, -1.78, 0.629], [-5.036, 2.67, 0.629], [-1.259, 1.78, 0.629], [-2.518, -0.89, 0.629], [-1.259, 5.341, 0.629], [-2.518, 2.67, 0.629], [-6.294, -1.78, 0.629], [-7.553, 2.67, 0.629], [-6.294, 1.78, 0.629], [-7.553, -0.89, 0.629], [-2.518, 3.561, 1.888], [-3.777, 0.89, 1.888], [-2.518, 0.0, 1.888], [-3.777, 4.451, 1.888], [0.0, 3.561, 1.888], [-1.259, 0.89, 1.888], [0.0, 0.0, 1.888], [-1.259, 4.451, 1.888], [-5.036, 0.0, 1.888], [-6.294, -2.67, 1.888], [-5.036, 3.561, 1.888], [-6.294, 0.89, 1.888], [-1.259, 5.341, 3.147], [-2.518, 2.67, 3.147], [-1.259, 1.78, 3.147], [-2.518, -0.89, 3.147], [-6.294, 1.78, 3.147], [-7.553, -0.89, 3.147], [-6.294, -1.78, 3.147], [-7.553, 2.67, 3.147], [-3.777, 1.78, 3.147], [-5.036, -0.89, 3.147], [-3.777, -1.78, 3.147], [-5.036, 2.67, 3.147], [-5.036, 0.001, 4.404], [-3.773, 0.89, 4.404], [-3.774, 4.45, 4.401], [-5.036, 3.564, 4.4], [-2.513, -0.0, 4.403], [-1.255, 0.889, 4.408], [-6.295, 0.894, 4.407], [-6.296, -2.667, 4.404], [-2.513, 3.559, 4.404], [0.002, -0.0, 4.406], [0.0, 3.562, 4.408], [-1.256, 4.454, 4.408], [-5.04, -0.892, 5.654], [-3.774, 5.349, 5.654], [-3.772, 1.787, 5.66], [-5.033, 2.672, 5.658], [-2.514, 2.674, 5.668], [-6.299, -1.771, 5.653], [-2.512, -0.889, 5.663], [-7.554, 2.673, 5.673], [-6.294, 1.791, 5.659], [-1.26, 1.786, 5.67], [-0.004, 2.672, 5.672], [-1.255, 5.346, 5.668], [-5.038, 0.002, 6.903], [-3.774, 4.451, 6.908], [-2.524, 3.555, 6.92], [-5.03, 3.573, 6.912], [-3.782, 0.888, 6.922], [-6.3, -2.672, 6.911], [-7.56, 3.573, 6.93], [-2.516, 0.012, 6.925], [-6.29, 0.904, 6.915], [-0.001, 3.577, 6.936], [-1.262, 4.451, 6.935], [-1.257, 0.898, 6.94], [-5.048, -0.918, 8.139], [-3.781, 5.348, 8.154], [-2.53, -0.882, 8.163], [-6.3, -1.781, 8.155], [-5.025, 2.698, 8.167], [-6.283, 1.821, 8.174], [-2.525, 2.636, 8.188], [-3.795, 1.766, 8.185], [-1.25, 5.357, 8.197], [-7.545, -0.869, 8.207], [-7.546, 2.682, 8.221], [-1.259, 1.792, 8.234], [-2.534, 3.544, 9.359], [-5.087, -0.05, 9.377], [-6.236, 0.954, 9.407], [-3.724, 4.441, 9.425], [-6.297, -2.666, 9.456], [-7.551, -3.504, 9.464], [-1.313, 4.422, 9.474], [-5.014, 3.589, 9.472], [-3.842, 0.839, 9.474], [-1.245, 0.838, 9.489], [-2.524, 0.014, 9.505], [-7.493, 0.082, 9.506], [-2.555, 5.523, 10.584], [-6.243, -1.111, 10.641], [-4.948, 1.997, 10.673], [-1.67, 2.583, 11.43], [-7.381, 3.085, 12.128], [-2.748, 5.342, 12.897], [-5.541, -0.487, 13.468], [-0.932, 4.273, 13.984], [-1.041, 1.856, 14.145], [-3.94, 3.024, 14.534], [-6.842, -2.908, 15.133], [-6.746, 1.832, 15.136], [-2.254, -0.514, 15.694], [-5.202, -1.661, 16.317], [-0.558, 3.091, 16.935], [-3.56, 1.863, 17.435], [-3.54, 4.233, 17.489], [-6.471, 3.004, 18.025], [-1.855, 0.685, 18.585], [-1.827, 5.413, 18.617], [-4.848, -0.425, 19.119], [-0.247, 1.918, 19.838], [-3.035, 3.085, 20.493], [-6.149, 1.843, 20.936]]}, "structure_relaxed_in_r2scan": {"lattice_angstrom": [[0.0, 7.121, 0.0], [-7.553, -3.561, 0.0], [0.96, 3.374, 34.342]], "species": ["Si", "Yb", "Si", "Si", "Yb", "Yb", "Si", "Si", "Si", "C", "C", "C", "C", "C", "C", "C", "C", "C", "C", "C", "C", "C", "C", "C", "C", "C", "C", "C", "C", "C", "C", "C", "C", "C", "C", "C", "C", "C", "C", "C", "C", "C", "C", "C", "C", "C", "C", "C", "C", "C", "C", "C", "C", "C", "C", "C", "C", "C", "C", "C", "C", "C", "C", "C", "C", "C", "C", "C", "C", "C", "C", "C", "C", "C", "C", "C", "C", "C", "C", "C", "C", "C", "C", "C", "C", "C", "C", "C", "C", "C", "C", "C", "C", "C", "C", "C", "C", "C", "C", "C", "C", "C", "C", "C", "C", "C", "C", "C", "C", "C", "C", "C", "C", "C", "C", "C", "C", "C", "C", "C", "C", "C", "C", "C", "C", "C", "C", "C", "C", "C", "C", "C", "C", "C", "C", "C", "C", "C", "C", "C", "C", "C", "C", "C", "C", "C", "C", "C", "C", "C", "C", "C", "C", "C", "C", "C", "C", "C", "C", "C", "C", "C", "C", "C", "C", "C", "C", "C", "C", "C", "C", "C", "C", "C", "C", "C", "C", "C", "C", "C", "C", "C", "C", "C", "C", "C", "C", "C", "C", "C", "C", "C", "C", "C", "C", "C", "C", "C", "C", "C", "C", "Si", "Si", "Si", "Yb", "Yb", "Si", "Yb", "Si", "Si", "Yb", "Si", "Si", "Yb", "Si", "Yb", "Si", "Si", "Yb", "Si", "Si", "Yb", "Si", "Yb", "Si"], "cartesian_positions_angstrom": [[-6.73, 0.872, -14.061], [-2.138, 3.08, -13.395], [-5.034, 2.081, -13.007], [-4.953, 4.486, -12.92], [-0.21, 6.637, -11.956], [-6.095, -0.054, -11.337], [-2.579, 0.691, -10.692], [-1.381, 3.807, -10.659], [-4.944, 4.274, -10.585], [-5.015, 2.674, -9.493], [-0.057, 2.604, -9.503], [-6.249, -1.743, -9.468], [-6.298, 1.856, -9.481], [-3.704, 1.843, -9.489], [-7.545, 2.593, -9.419], [-2.534, -0.903, -9.48], [-1.263, 5.331, -9.444], [-3.816, -1.758, -9.438], [-1.306, 1.732, -9.407], [-2.46, 2.729, -9.383], [-5.026, -0.875, -9.366], [-6.295, 0.874, -8.234], [-0.008, 0.013, -8.231], [-6.301, -2.677, -8.202], [-0.006, 3.546, -8.21], [-5.029, 0.045, -8.199], [-3.76, 0.92, -8.2], [-5.024, 3.56, -8.174], [-1.274, 0.862, -8.178], [-1.259, 4.452, -8.151], [-3.772, 4.455, -8.162], [-2.53, -0.023, -8.17], [-2.506, 3.587, -8.14], [-6.303, 1.782, -6.949], [-6.295, -1.772, -6.94], [-7.556, -0.895, -6.935], [0.002, 6.229, -6.935], [-5.038, 2.665, -6.929], [-3.772, 1.787, -6.926], [-5.037, -0.877, -6.922], [-1.253, 5.345, -6.917], [-1.262, 1.773, -6.919], [-2.525, -0.897, -6.912], [-2.517, 2.674, -6.906], [-3.783, -1.775, -6.916], [-7.552, -3.553, -5.674], [-6.298, 0.889, -5.674], [-0.003, 3.565, -5.673], [-6.296, -2.666, -5.672], [-5.04, 3.564, -5.668], [-3.778, 0.897, -5.665], [-5.036, 0.007, -5.667], [-2.522, 0.003, -5.663], [-1.26, 0.891, -5.66], [-2.519, 3.564, -5.656], [-1.26, 4.455, -5.657], [-3.782, 4.455, -5.658], [0.001, 6.235, -4.411], [-5.039, -0.886, -4.406], [-0.001, 2.675, -4.412], [-2.518, -0.887, -4.406], [-5.039, 2.674, -4.41], [-6.297, 1.784, -4.41], [-2.518, 2.674, -4.403], [-3.779, 1.785, -4.404], [-1.258, 1.783, -4.403], [-3.78, -1.776, -4.402], [-6.296, -1.776, -4.408], [-1.257, 5.344, -4.403], [0.0, 0.0, -3.147], [-1.259, 4.451, -3.147], [0.0, 3.561, -3.147], [-1.259, 0.89, -3.147], [-5.036, 3.561, -3.147], [-6.294, 0.89, -3.147], [-5.036, 0.0, -3.147], [-6.294, -2.67, -3.147], [-2.518, 3.561, -3.147], [-3.777, 0.89, -3.147], [-2.518, 0.0, -3.147], [-3.777, 4.451, -3.147], [-6.294, -1.78, -1.888], [0.0, 6.231, -1.888], [-6.294, 1.78, -1.888], [0.0, 2.67, -1.888], [-3.777, -1.78, -1.888], [-5.036, 2.67, -1.888], [-3.777, 1.78, -1.888], [-5.036, -0.89, -1.888], [-1.259, 5.341, -1.888], [-2.518, 2.67, -1.888], [-1.259, 1.78, -1.888], [-2.518, -0.89, -1.888], [-5.036, 0.0, -0.629], [-6.294, -2.67, -0.629], [-5.036, 3.561, -0.629], [-6.294, 0.89, -0.629], [-2.518, 0.0, -0.629], [-3.777, 4.451, -0.629], [-2.518, 3.561, -0.629], [-3.777, 0.89, -0.629], [0.0, 0.0, -0.629], [-1.259, 4.451, -0.629], [0.0, 3.561, -0.629], [-1.259, 0.89, -0.629], [-3.777, 1.78, 0.629], [-5.036, -0.89, 0.629], [-3.777, -1.78, 0.629], [-5.036, 2.67, 0.629], [-1.259, 1.78, 0.629], [-2.518, -0.89, 0.629], [-1.259, 5.341, 0.629], [-2.518, 2.67, 0.629], [-6.294, -1.78, 0.629], [-7.553, 2.67, 0.629], [-6.294, 1.78, 0.629], [-7.553, -0.89, 0.629], [-2.518, 3.561, 1.888], [-3.777, 0.89, 1.888], [-2.518, 0.0, 1.888], [-3.777, 4.451, 1.888], [0.0, 3.561, 1.888], [-1.259, 0.89, 1.888], [0.0, 0.0, 1.888], [-1.259, 4.451, 1.888], [-5.036, 0.0, 1.888], [-6.294, -2.67, 1.888], [-5.036, 3.561, 1.888], [-6.294, 0.89, 1.888], [-1.259, 5.341, 3.147], [-2.518, 2.67, 3.147], [-1.259, 1.78, 3.147], [-2.518, -0.89, 3.147], [-6.294, 1.78, 3.147], [-7.553, -0.89, 3.147], [-6.294, -1.78, 3.147], [-7.553, 2.67, 3.147], [-3.777, 1.78, 3.147], [-5.036, -0.89, 3.147], [-3.777, -1.78, 3.147], [-5.036, 2.67, 3.147], [-5.037, -0.005, 4.405], [-3.78, 0.888, 4.407], [-3.778, 4.451, 4.404], [-5.037, 3.56, 4.406], [-2.521, -0.002, 4.409], [-1.262, 0.887, 4.41], [-6.295, 0.889, 4.405], [-6.297, -2.671, 4.405], [-2.52, 3.559, 4.405], [-0.003, 0.002, 4.408], [-0.0, 3.562, 4.407], [-1.261, 4.448, 4.409], [-5.04, -0.892, 5.661], [-3.776, 5.34, 5.66], [-3.779, 1.779, 5.665], [-5.037, 2.67, 5.662], [-2.519, 2.668, 5.666], [-6.301, -1.78, 5.658], [-2.518, -0.891, 5.668], [-7.559, 2.668, 5.672], [-6.298, 1.782, 5.664], [-1.258, 1.785, 5.673], [-0.002, 2.676, 5.671], [-1.261, 5.339, 5.672], [-5.038, -0.001, 6.912], [-3.776, 4.448, 6.916], [-2.521, 3.548, 6.922], [-5.031, 3.564, 6.915], [-3.783, 0.886, 6.924], [-6.3, -2.673, 6.916], [-7.558, 3.568, 6.932], [-2.518, 0.005, 6.93], [-6.293, 0.898, 6.922], [-0.002, 3.572, 6.938], [-1.264, 4.447, 6.939], [-1.254, 0.89, 6.949], [-5.05, -0.915, 8.146], [-3.785, 5.342, 8.159], [-2.532, -0.89, 8.173], [-6.297, -1.781, 8.15], [-5.031, 2.692, 8.174], [-6.288, 1.81, 8.182], [-2.524, 2.628, 8.201], [-3.794, 1.756, 8.194], [-1.254, 5.353, 8.2], [-7.546, -0.868, 8.213], [-7.549, 2.663, 8.23], [-1.254, 1.798, 8.233], [-2.532, 3.564, 9.355], [-5.095, -0.057, 9.391], [-6.245, 0.944, 9.416], [-3.738, 4.442, 9.43], [-6.294, -2.659, 9.449], [-7.562, -3.481, 9.42], [-1.306, 4.423, 9.469], [-5.016, 3.579, 9.48], [-3.847, 0.832, 9.482], [-1.256, 0.816, 9.492], [-2.539, -0.004, 9.49], [-7.504, 0.071, 9.514], [-2.611, 5.52, 10.586], [-6.21, -1.13, 10.665], [-4.956, 1.997, 10.693], [-1.596, 2.635, 11.307], [-7.408, 3.089, 11.996], [-2.758, 5.342, 12.887], [-5.6, -0.46, 13.416], [-0.889, 4.266, 13.83], [-1.045, 1.867, 13.976], [-3.915, 3.08, 14.374], [-6.809, -2.896, 14.902], [-6.726, 1.832, 15.006], [-2.085, -0.54, 15.501], [-5.171, -1.664, 16.077], [-0.532, 3.052, 16.659], [-3.422, 1.831, 17.096], [-3.419, 4.229, 17.127], [-6.339, 3.084, 17.686], [-1.674, 0.696, 18.234], [-1.685, 5.412, 18.236], [-4.593, -0.47, 18.721], [-0.033, 1.933, 19.451], [-2.916, 3.083, 19.892], [-5.9, 1.819, 20.414]]}}], "notes_on_the_results": {"notes": ["the search could add or remove atoms at the chemical potentials given, as if from a reservoir, and the interface energy includes what that gained; had the two crystals been their only source, with pure elements left over, the same cells would give 3.48 J/m², or less if those elements reacted in turn", "the learned potential has this contact's own cell up to 6% from r²SCAN's, so its choice of cells is less sure"]}, "run_times": ["structure search with the learned potential PET-MAD, 2 runs (201 to 225 atoms): 921 to 1,330 s each on 16 vCPUs (AMD EPYC).", "r²SCAN relaxation in our DFT code, 2 runs (201 to 225 atoms): 2,095 to 2,631 s each on 16 vCPUs (AMD EPYC).", "r²SCAN single point in our DFT code, 2 runs (201 to 225 atoms): 465 to 906 s each on 16 vCPUs (AMD EPYC).", "r²SCAN relaxation of the bulk contact, strained and unstrained, in our DFT code, 2 runs (8 atoms): 136 to 623 s each on 4 vCPUs (AMD EPYC, Intel Xeon)."]}